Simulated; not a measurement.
{"title": "P(SiH₃)₃(g) → P(SiH₃)₂* + SiH₃*, at neighbouring atoms of two dimers in one row (bare Si and bare Si) on otherwise H-covered Si(001)-2×1", "sort": "dissociative adsorption", "process": "epitaxy on Si from the vapour, or its doping, pretreatment or contamination", "equation": "P(SiH₃)₃(g) → P(SiH₃)₂* + SiH₃*", "surface": "H-covered Si(001)-2×1: rows of dimers, eight to a cell. Each dangling bond bears H, except at the reacting site. The site is neighbouring atoms of two dimers in one row (Si and Si), which are bare. What it costs to uncover a site isn't counted. In the equation, * marks a group on the surface.", "molecules": ["trisilylphosphine"], "series": [{"series": "dissociative adsorption, as the reaction changes (crystal: Si; face: (001)-2×1; cover of the other sites: H; at neighbouring atoms of two dimers in one row (bare Si and bare Si))", "what_changes": "the reaction", "here": "P(SiH₃)₃(g) → P(SiH₃)₂* + SiH₃*"}, {"series": "dissociative adsorption, as the site changes (reaction: P(SiH₃)₃(g) → P(SiH₃)₂* + SiH₃*; crystal: Si; face: (001)-2×1; cover of the other sites: H)", "what_changes": "the site", "here": "at neighbouring atoms of two dimers in one row (bare Si and bare Si)"}], "method": {"slab": "The slab has 7 atomic layers, and was built at the bulk's r²SCAN+rVV10 lattice constants. Its lowest two layers are held, as is the underside's ending of H. The top's reconstruction and cover were chosen, and weren't tested against others. For this record DFT relaxed all but the 64 held atoms of the slab's 158 (Si₁₁₂H₄₆), in a periodic cell of 15.37 by 15.37 Å at 90° (2.36 nm²) that is 27.5 Å high.", "dft": "Plane-wave PAW DFT in our DFT code, with a cutoff of 510 eV (around which the plane waves fade out), the single k-point (0.25, 0.25), Gaussian smearing of 0.02 eV and a dipole correction. Each gas is one molecule in a box, at the same cutoff. Structures were converged on r²SCAN+rVV10's own forces, to 0.03 eV/Å unless a doubt says otherwise, by our optimiser, in which a learned potential only chooses the next point. Each energy is then a single point with a search for lower electronic states, magnetic ones included. The values in HSE06-D3(BJ), rev-vdW-DF2, RPBE and ωB97M-V are such single points on r²SCAN+rVV10's structures, and not those methods' own minima or saddles. RPBE has no dispersion term, so can put a state that dispersion binds, as it does a large adsorbed molecule, far too high.", "search": "Paths were searched with the potential PET-MAD (PET-MAD-S 1.6, learned from r²SCAN without spin), with D3(BJ) added. From 2 choices of reacting atoms it relaxed 112 poses with the bonds half made, tried to climb from 19 of them to saddles, and drove the bonds from 10 other starts, and found 19 paths, repeats included. 3 of the lowest paths were then tried in DFT. The record gives one that runs downhill from the gas if there is one, and otherwise the lowest, preferring those without side reactions. Each saddle has a negative curvature in DFT, and was followed down on both sides. A lower path, or another reaction altogether, may exist. Any barrier between the gas and the path's start wasn't searched for in DFT.", "zero_point_terms": "They are harmonic, from the vibrations of 14 atoms at and around the reacting bonds, with all the others held. Each is for r²SCAN+rVV10's own states, and needn't suit a method whose value is between others. None is given for a value whose free molecule isn't wholly among those atoms."}, "known_errors": ["This sort of step missed our check against measurements. Against 3 measured activation energies of hydrides' and HCl's sticking on Si(001) and Ge(001), with zero-point terms added and the lowest of our mechanisms for each, r²SCAN+rVV10 was off by 0.33 eV on average (98% of their mean size), and too low in each. On the same structures the error was 0.26 eV (77%) in HSE06-D3(BJ), 0.21 eV (62%) in rev-vdW-DF2, 0.19 eV (57%) in RPBE. An apparent activation energy of sticking is only a rough measure of the saddle's energy from the gas.", "In 94 random steps of this kind, a second search with two to four times the tries found a path more than 0.1 eV lower, or one with no barrier, in 6, where barriers averaged 1.0 eV. Six slower ones hadn't ended, and neither search can find a mechanism that wasn't among its routes.", "On our structures, mostly of non-metals, VASP's single points repeated 133 of r²SCAN+rVV10's barriers to 0.008 eV on average (1% of their mean size), and 159 reaction energies to 0.012 eV (1%). A finer k-mesh moved such values by under 0.01 eV on average (under 1%), and by 0.17 eV at most.", "Energies are electronic ones, extrapolated to no smearing, with no zero-point, thermal or entropy terms and no spin–orbit coupling. They hold for this slab and coverage, and the slab's size wasn't varied for this case."], "doubts": ["Some of these results are doubtful; see the notes after them."], "reacting_bonds": {"site_and_mechanism": "P(SiH₃)₂ goes to a surface Si atom and SiH₃ to the other", "bonds_to_form": ["P159–Si15", "Si160–Si11"], "bonds_to_break": ["P159–Si160"]}, "outcome": "One saddle was found on the path.", "values": [{"quantity": "barrier", "definition": "The energy of the saddle less that of the path's start.", "eV": {"r²SCAN+rVV10": 0.09, "HSE06-D3(BJ)": 0.12, "rev-vdW-DF2": 0.13, "RPBE": 0.16, "ωB97M-V": 0.22}, "agreement": "The slab's 4 methods with dispersion span 0.13 eV.", "zero_point_term_to_add_eV": {"r²SCAN+rVV10": -0.03}}, {"quantity": "saddle's energy from the gas", "definition": "The energy of the saddle less that of the reactants apart. It's negative where the saddle lies below the gas's level.", "eV": {"r²SCAN+rVV10": -1.32, "HSE06-D3(BJ)": -1.74, "rev-vdW-DF2": -1.45, "RPBE": -0.22, "ωB97M-V": -1.61}, "agreement": "The slab's 4 methods with dispersion agree on the sign, and span 0.42 eV, or 32% of r²SCAN+rVV10's value. RPBE, without dispersion, has the same sign as r²SCAN+rVV10."}, {"quantity": "reverse barrier", "definition": "The energy of the saddle less that of the path's end.", "eV": {"r²SCAN+rVV10": 1.47, "HSE06-D3(BJ)": 1.43, "rev-vdW-DF2": 1.38, "RPBE": 1.51, "ωB97M-V": 1.64}, "agreement": "The slab's 4 methods with dispersion span 0.26 eV, or 18% of r²SCAN+rVV10's value.", "zero_point_term_to_add_eV": {"r²SCAN+rVV10": -0.02}}, {"quantity": "adsorption energy", "definition": "The energy of the path's start less that of the reactants apart. It's negative where the gas binds. In that state Si15–P159 formed already, though none of the step's bonds has parted. Only places near the reacting sites were searched.", "eV": {"r²SCAN+rVV10": -1.41, "HSE06-D3(BJ)": -1.86, "rev-vdW-DF2": -1.58, "RPBE": -0.39, "ωB97M-V": -1.83}, "agreement": "The slab's 4 methods with dispersion agree on the sign, and span 0.45 eV, or 32% of r²SCAN+rVV10's value. RPBE, without dispersion, has the same sign as r²SCAN+rVV10."}, {"quantity": "reaction energy", "definition": "The energy of the path's end less that of the reactants apart. It's negative where the step releases energy. The product is the minimum in which this path ends, and may not be the lowest.", "eV": {"r²SCAN+rVV10": -2.78, "HSE06-D3(BJ)": -3.18, "rev-vdW-DF2": -2.83, "RPBE": -1.74, "ωB97M-V": -3.25}, "agreement": "The slab's 4 methods with dispersion agree on the sign, and span 0.47 eV, or 17% of r²SCAN+rVV10's value. RPBE, without dispersion, has the same sign as r²SCAN+rVV10."}], "rate_constants": {"about": "log₁₀ of rates in s⁻¹ over one saddle at one site, by harmonic transition-state theory. Each takes its method's energies, and r²SCAN+rVV10's quantum vibrations of the atoms that the zero-point terms cover, with those under 50 cm⁻¹ raised to that. The spread is that of the methods with dispersion. It isn't the whole error, since tunnelling, other paths, anharmonic motion and the other atoms' entropy are left out. None is given where a barrier is too low for the theory, or from a molecule that the method binds by under 3kT. They haven't been checked against measurements, and aren't rates of growth or etching.", "tables": [{"of": "From the path's start over the saddle. The molecule can desorb instead, so this doesn't rank gases by how readily they react.", "rates": [{"celsius": 400, "log10_per_second": {"r²SCAN+rVV10": 12.1, "HSE06-D3(BJ)": 11.9, "rev-vdW-DF2": 11.8, "RPBE": 11.5, "ωB97M-V": 11.1}, "spread_in_decades": 1.0}, {"celsius": 600, "log10_per_second": {"r²SCAN+rVV10": 12.2, "HSE06-D3(BJ)": 12.1, "rev-vdW-DF2": 12.0, "RPBE": 11.8, "ωB97M-V": 11.5}, "spread_in_decades": 0.7}, {"celsius": 800, "log10_per_second": {"r²SCAN+rVV10": 12.3, "HSE06-D3(BJ)": 12.2, "rev-vdW-DF2": 12.1, "RPBE": 11.9, "ωB97M-V": 11.7}, "spread_in_decades": 0.6}, {"celsius": 1000, "log10_per_second": {"r²SCAN+rVV10": 12.3, "HSE06-D3(BJ)": 12.2, "rev-vdW-DF2": 12.2, "RPBE": 12.1, "ωB97M-V": 11.8}, "spread_in_decades": 0.5}]}, {"of": "Backwards from the path's end over the saddle.", "rates": [{"celsius": 400, "log10_per_second": {"r²SCAN+rVV10": 1.5, "HSE06-D3(BJ)": 1.7, "rev-vdW-DF2": 2.1, "RPBE": 1.1, "ωB97M-V": 0.1}, "spread_in_decades": 2.0}, {"celsius": 600, "log10_per_second": {"r²SCAN+rVV10": 3.9, "HSE06-D3(BJ)": 4.1, "rev-vdW-DF2": 4.4, "RPBE": 3.7, "ωB97M-V": 2.9}, "spread_in_decades": 1.5}, {"celsius": 800, "log10_per_second": {"r²SCAN+rVV10": 5.5, "HSE06-D3(BJ)": 5.6, "rev-vdW-DF2": 5.9, "RPBE": 5.3, "ωB97M-V": 4.7}, "spread_in_decades": 1.2}, {"celsius": 1000, "log10_per_second": {"r²SCAN+rVV10": 6.6, "HSE06-D3(BJ)": 6.7, "rev-vdW-DF2": 6.9, "RPBE": 6.4, "ωB97M-V": 5.9}, "spread_in_decades": 1.0}]}]}, "notes": ["In the potential, 2 of the 19 paths that were found reached the product with no saddle.", "HSE06-D3(BJ)'s values are less sure, since the program warned of the saddle (dispersion reference change)."], "states": {"about": "All of these are r²SCAN+rVV10's, unless a key names another method. An atom's number is its place in the cell, and a bonded neighbour is any atom within about 1.3 times the sum of the covalent radii, which at a saddle can be a mere contact. Energies count from the surface before the step, with any arriving gas far away. An imaginary wavenumber is from DFT's curvature along a direction that the optimiser's model gave, so its size is a lower limit. Stiff vibrations are the harmonic ones above 1300 cm⁻¹, of the atoms around the reacting bonds alone. Bader's charges are left out where their basins were doubtful, and on a slab with covalent bonds between like atoms, where their signs can mislead. Löwdin's are on another scale, and are too positive by the electrons that their orbitals miss, as their mean shows. Atoms' moments are Hirshfeld's. A slab's gap and edges are those of the whole thin slab at its k-points, surface states and underside included, so they aren't the material's own. Those points omit Γ, so they can overstate even the slab's gap, and serve only to compare states. Where a molecule has no bound empty level, its LUMO is a state of its box. The dipole is the whole cell's, and is positive where its positive end is on top.", "in_order": [{"state": "the surface before the step", "is": "a minimum", "bonded_neighbours_Å": {"Si11": "Si27 2.34, Si23 2.34, Si12 2.40", "Si15": "Si31 2.34, Si27 2.34, Si16 2.40"}, "loewdin_charges_e": {"Si11": 0.03, "Si15": 0.02, "mean of all atoms": 0.04}, "moments_muB": {"cell": 0.0, "Si15": -0.57, "Si11": 0.57}, "gap_eV": {"r²SCAN+rVV10": 1.24, "HSE06-D3(BJ)": 1.55}, "band_edges_from_the_vacuum_eV": {"r²SCAN+rVV10": {"highest_filled": -5.13, "lowest_empty": -3.89}, "HSE06-D3(BJ)": {"highest_filled": -5.3, "lowest_empty": -3.74}}, "dipole_e_Å": 0.19}, {"state": "the arriving gas", "is": "a molecule of Si₃PH₉", "lengths_Å": {"P159–Si160": 2.25}, "stiff_vibrations_per_cm": [2203, 2218, 2226], "bonded_neighbours_Å": {"P159": "Si160 2.25, Si168 2.25, Si164 2.25", "Si160": "H163 1.48, H161 1.48, H162 1.49, P159 2.25"}, "loewdin_charges_e": {"P159": -0.25, "Si160": 0.53, "mean of all atoms": 0.05}, "homo_lumo_gap_eV": {"r²SCAN+rVV10": 5.89, "HSE06-D3(BJ)": 6.32}}, {"state": "the path's start", "is": "a minimum", "energy_eV": -1.41, "lengths_Å": {"P159–Si15": 2.33, "Si160–Si11": 3.52, "P159–Si160": 2.28}, "stiff_vibrations_per_cm": [2179, 2257, 2285], "bonded_neighbours_Å": {"Si11": "Si27 2.38, Si23 2.40, Si12 2.43", "Si15": "P159 2.33, Si27 2.35, Si31 2.37, Si16 2.41", "P159": "Si164 2.26, Si168 2.26, Si160 2.28, Si15 2.33", "Si160": "H162 1.47, H163 1.47, H161 1.49, P159 2.28"}, "loewdin_charges_e": {"Si11": -0.28, "Si15": 0.1, "P159": -0.03, "Si160": 0.54, "mean of all atoms": 0.04}, "gap_eV": {"r²SCAN+rVV10": 1.48, "HSE06-D3(BJ)": 1.88}, "dipole_e_Å": 0.88}, {"state": "the saddle", "is": "a saddle", "energy_eV": -1.32, "lengths_Å": {"P159–Si15": 2.3, "Si160–Si11": 2.75, "P159–Si160": 2.38}, "angles_deg": {"Si160–P159–Si15": 116, "P159–Si160–Si11": 88}, "imaginary_wavenumber_per_cm": 64, "stiff_vibrations_per_cm": [1999, 2105, 2181], "bonded_neighbours_Å": {"Si11": "Si27 2.36, Si23 2.40, Si12 2.42, Si160 2.75", "Si15": "P159 2.30, Si27 2.35, Si31 2.37, Si16 2.40", "P159": "Si168 2.25, Si164 2.26, Si15 2.30, Si160 2.38", "Si160": "H163 1.49, H162 1.49, H161 1.52, P159 2.38, Si11 2.75"}, "loewdin_charges_e": {"Si11": -0.16, "Si15": 0.1, "P159": -0.04, "Si160": 0.47, "mean of all atoms": 0.04}, "gap_eV": {"r²SCAN+rVV10": 1.57, "HSE06-D3(BJ)": 1.99}, "dipole_e_Å": 0.61}, {"state": "the path's end", "is": "a minimum", "energy_eV": -2.78, "lengths_Å": {"P159–Si15": 2.28, "Si160–Si11": 2.34, "P159–Si160": 3.72}, "stiff_vibrations_per_cm": [2195, 2213, 2224], "bonded_neighbours_Å": {"Si11": "Si160 2.34, Si27 2.36, Si23 2.37, Si12 2.41", "Si15": "P159 2.28, Si27 2.36, Si31 2.36, Si16 2.43", "P159": "Si168 2.24, Si164 2.25, Si15 2.28", "Si160": "H163 1.48, H161 1.48, H162 1.49, Si11 2.34"}, "loewdin_charges_e": {"Si11": 0.0, "Si15": 0.13, "P159": -0.24, "Si160": 0.41, "mean of all atoms": 0.04}, "gap_eV": {"r²SCAN+rVV10": 1.97, "HSE06-D3(BJ)": 2.42}, "dipole_e_Å": 0.21}]}, "structures": {"about": "Positions in Å of the reacting groups and the atoms that hold them, with the vacuum along +z. The slab is periodic in its plane, so two bonded atoms may be printed a cell apart. The minima and saddles are r²SCAN+rVV10's.", "the path's start": "Si11 8.31 7.72 15.29; Si12 10.73 7.68 15.00; Si15 8.44 11.45 14.83; Si16 10.85 11.52 14.93; Si23 7.82 5.87 13.84; Si27 7.83 9.46 13.73; Si31 7.77 13.47 13.80; P159 7.77 11.04 17.03; Si160 6.05 9.57 17.26; H161 5.02 10.34 18.00; H162 5.56 9.26 15.90; H163 6.49 8.42 18.08; Si164 7.03 12.90 18.08; H165 8.18 13.82 18.25; H166 5.96 13.48 17.24; H167 6.51 12.48 19.40; Si168 9.41 10.26 18.38; H169 10.11 11.44 18.93; H170 8.72 9.51 19.45; H171 10.32 9.40 17.60", "the saddle": "Si11 8.37 7.80 15.18; Si12 10.78 7.71 14.99; Si15 8.45 11.44 14.83; Si16 10.85 11.50 14.93; Si23 7.80 5.88 13.86; Si27 7.86 9.51 13.63; Si31 7.77 13.46 13.80; P159 7.56 10.83 16.86; Si160 6.45 8.73 16.91; H161 5.29 9.41 17.61; H162 5.71 8.21 15.72; H163 6.92 7.82 17.99; Si164 6.30 12.53 17.65; H165 7.22 13.44 18.38; H166 5.70 13.22 16.48; H167 5.27 11.99 18.56; Si168 9.14 10.59 18.45; H169 9.87 11.86 18.58; H170 8.43 10.27 19.71; H171 10.02 9.48 18.04", "the path's end": "Si11 8.40 7.70 15.01; Si12 10.81 7.69 14.98; Si15 8.38 11.53 15.02; Si16 10.80 11.53 14.99; Si23 7.80 5.78 13.77; Si27 7.81 9.62 13.76; Si31 7.79 13.46 13.78; P159 7.37 11.20 17.03; Si160 7.68 7.50 17.23; H161 6.23 7.75 17.37; H162 7.96 6.10 17.64; H163 8.44 8.39 18.14; Si164 6.17 13.07 17.40; H165 6.95 14.11 18.13; H166 5.70 13.62 16.11; H167 5.00 12.70 18.23; Si168 9.01 11.71 18.46; H169 9.70 12.99 18.13; H170 8.39 11.84 19.81; H171 10.00 10.61 18.49"}, "notes_on_the_results": {"doubts": ["Another proposed path, which might be lower, came to nothing in DFT. The path has a hump, at which no saddle was found."]}, "run_times": ["relaxations with the learned potential PET-MAD and D3(BJ) (158 atoms): 51 s on 8 vCPUs (AMD EPYC).", "r²SCAN+rVV10 relaxation in our DFT code, with the learned potential PET-MAD choosing the steps, 8 runs (158 to 171 atoms): 43 to 388 s each on 16 vCPUs (AMD EPYC, Intel Xeon).", "r²SCAN+rVV10 single point in our DFT code, with a search for lower electronic states, 11 runs (158 to 171 atoms): 169 to 261 s each on 16 vCPUs (AMD EPYC, Intel Xeon 6975P-C).", "search for the step's paths with the learned potential PET-MAD and D3(BJ) (171 atoms): 3,504 s on 16 vCPUs (AMD EPYC).", "r²SCAN+rVV10 relaxation of a molecule in our DFT code, with the learned potential PET-MAD choosing the steps (13 atoms): 33 s on 8 vCPUs (AMD EPYC).", "r²SCAN+rVV10 single point of a molecule in our DFT code, with a search for lower electronic states (13 atoms): 25 s on 8 vCPUs (AMD EPYC).", "r²SCAN+rVV10 search for saddles and their ends in our DFT code, with the learned potential PET-MAD choosing the steps (171 atoms): 22,437 s on 16 vCPUs (Intel Xeon).", "rev-vdW-DF2 single point of a molecule in our DFT code, with a search for lower electronic states (13 atoms): 19 s on 8 vCPUs (AMD EPYC).", "RPBE single point of a molecule in our DFT code, with a search for lower electronic states (13 atoms): 13 s on 8 vCPUs (AMD EPYC).", "HSE06-D3(BJ) single point of a molecule in our DFT code, with a search for lower electronic states (13 atoms): 27 s on 8 vCPUs (AMD EPYC).", "ωB97M-V single point of a molecule in our DFT code, with a search for lower electronic states (13 atoms): 120 s on 8 vCPUs (AMD EPYC).", "rev-vdW-DF2 single point in our DFT code, with a search for lower electronic states (158 atoms): 150 s on 16 vCPUs (AMD EPYC).", "RPBE single point in our DFT code, with a search for lower electronic states (158 atoms): 111 s on 16 vCPUs (AMD EPYC).", "HSE06-D3(BJ) single point in our DFT code, with a search for lower electronic states (158 atoms): 21 s on one H200.", "ωB97M-V single point in our DFT code, with a search for lower electronic states (158 atoms): 83 s on one H200.", "rev-vdW-DF2 single points on 3 structures in our DFT code, with a search for lower electronic states (171 atoms): 388 s on 16 vCPUs (Intel Xeon 6975P-C).", "RPBE single points on 3 structures in our DFT code, with a search for lower electronic states (171 atoms): 205 s on 16 vCPUs (Intel Xeon).", "HSE06-D3(BJ) single points on 3 structures in our DFT code, with a search for lower electronic states (171 atoms): 70 s on one H100.", "ωB97M-V single points on 3 structures in our DFT code, with a search for lower electronic states (171 atoms): 281 s on one H100.", "r²SCAN+rVV10 force constants by finite differences in our DFT code, 4 runs (158 to 171 atoms): 1,760 to 2,217 s each on 16 vCPUs (AMD EPYC, AMD EPYC 9755, Intel Xeon).", "r²SCAN+rVV10 force constants by finite differences in our DFT code (13 atoms): 359 s on 8 vCPUs (AMD EPYC)."]}